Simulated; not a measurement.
{"formula": "NiCO3", "space_group": "R-3c", "property": "relaxed structure and ground state", "method": {"name": "revPBE", "program": "dft", "in_general": "The crystal is relaxed with density functional theory in a plane-wave PAW code, using revPBE, a GGA functional, with spin. DFT starts from a learned potential's guess (PET-MAD or PET-OMat) where that lies near the starting structure, and from the starting structure too where the guess goes far. A few collinear magnetic orders are tried wherever a moment survives, and the relaxation keeps the starting symmetry unless such an order lowers it. All this is at 0 K, for perfectly ordered crystals, without zero-point energy, spin–orbit coupling, a Hubbard U or long-range dispersion forces."}, "values": {"volume_Å3_per_atom": 9.55, "density_g_per_cm3": 4.13, "formation_energy_eV_per_atom": -0.981, "band_gap_eV": 1.7, "least_direct_gap_eV": 1.72, "magnetic_order": "antiferromagnetic", "net_spin_moment_μB_per_formula_unit": 0.0, "largest_atomic_spin_moment_μB": 1.57}, "structure": {"cell": {"a": 4.673, "c": 15.151}, "sites": [["Ni", "6b", 0, 0, 0], ["C", "6a", 0, 0, 0.25], ["O", "18e", 0.2777, 0, 0.25]], "relaxed_in": "revPBE", "starting_structure": "a measured one from the Crystallography Open Database", "before_relaxation": {"space_group": "R-3c", "cell": {"a": 4.612, "c": 14.735}, "sites": [["Ni", "6b", 0, 0, 0], ["C", "6a", 0, 0, 0.25], ["O", "18e", 0.2799, 0, 0.25]]}}, "measured": ["Measured at an unlisted temperature: a = 4.612 Å and c = 14.735 Å (Pertlik, Acta Crystallographica C, 1986; COD 9007712). The relaxed volume is 5.6% larger. In the measured cell, the relaxed fractional coordinates put every atom within 0.01 Å of its measured place."], "notes_on_the_results": {"notes": ["Relaxed NiCO₃: space group R-3c, 10 atoms in the primitive cell, 9.55 Å³ per atom, 4.13 g/cm³", "Neighbours: Ni has 6 O at 2.12 Å [NiO₆ octahedron]. C has 3 O at 1.30 Å. O has 1 C at 1.30 Å and 2 Ni at 2.12 Å. The shortest Ni–Ni distance is 3.70 Å.", "Formation energy: −0.981 eV per atom, from ferromagnetic fcc Ni (space group Fm-3m), graphite (space group P6_3/mmc) and O₂ molecules.", "Magnetism: antiferromagnetic, with no net moment. Spins are opposed in all of the Ni–Ni pairs at 3.70 Å and in none at 4.67 Å. The spins form alternating (001) layers, 2.5 Å apart. The moments within atomic spheres, whose radii are about 0.4 of each atom's shortest bond and so grow with it, are Ni ±1.57 μB.", "This is the lowest state found from seven collinear starts. On the structure relaxed from parallel spins, rougher runs with fewer k-points give the states these energies in meV per Ni, by the share of Ni–Ni pairs that are opposed: this order (all at 3.70 Å and none at 4.67 Å), −30; 2/3 at 3.70 Å and 2/3 at 4.67 Å, −17.3; half at 3.70 Å and none at 4.67 Å, −15.3; half at 3.70 Å and 2/3 at 4.67 Å, −11.8; parallel, 0. With the full k-points, and relaxed only where that promised a gain, this state lies 30 meV per Ni below parallel spins. This order promised next to none, so its structure is the one to which the parallel start relaxed. The list leaves out further states, from −5.6 up.", "Band gap (revPBE): 1.70 eV, indirect, from a point near k = (0.24, 0.14, 0.96) to a point near k = (0.07, 0.33, 0.33). The least direct gap is 1.72 eV, at a point near k = (0.26, 0.14, 0.89). Here k is in the reciprocal axes of the conventional cell."]}, "run_times": {"this_calculation": ["revPBE single point, 12 runs: from 1 s (10 atoms, 108 k-points, light settings) to 10 s (10 atoms, 448 k-points, spin-polarised) on 4 vCPUs (AMD EPYC), summing to 58 s.", "revPBE relaxation (10 atoms, 100 k-points, spin-polarised, 7 steps): 13 s on 4 vCPUs (AMD EPYC).", "revPBE single point with band energies (10 atoms, 448 k-points, bands at 141 k-points, spin-polarised): 11 s on 16 vCPUs (AMD EPYC).", "revPBE single point with band energies, 2 runs (10 atoms, 448 k-points, spin-polarised): 12 s (bands at 59 k-points) and 14 s (bands at 76 k-points) on 4 vCPUs (AMD EPYC).", "Together these used 9.4 vCPU-minutes."]}}